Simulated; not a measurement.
{"formula": "Zr2TiPd3", "space_group": "Cmmm", "property": "electric field gradients and quadrupole couplings", "method": {"name": "r²SCAN", "program": "our DFT code", "known_error": "In our tests on 74 crystals, none a known magnet or with a U, 83 quadrupole couplings lay typically 10% from the measured ones, but small ones can be far off, and in four salts with nearly degenerate d orbitals Fe's Mössbauer splittings were mostly 1.6 to 3 times too large."}, "notes": ["The gradients are for atoms at rest. Vzz is the tensor's principal value of largest size. A coupling is the size of eQVzz/h, for the isotope's tabulated quadrupole moment Q (Stone, IAEA, INDC(NDS)-0833, 2021). A site's number counts its element's sites in the structure's order.", "The gradients are those of the magnetic state, whose order, uneven filling of the orbitals or slight distortion can give a site a gradient or an asymmetry that the structure's symmetry forbids. Where it makes a site's atoms differ, the largest is given. An NQR line leaves out the hyperfine field of that order, which would split it."], "caution": "Some of these results are doubtful; see the notes after them.", "structure": {"cell": {"a": 4.45, "b": 14.398, "c": 3.318}, "sites": [["Zr", "4i", 0, 0.3263, 0], ["Ti", "2a", 0, 0, 0], ["Pd", "2c", 0.5, 0, 0.5], ["Pd", "4j", 0, 0.138, 0.5]], "relaxed_in": "r²SCAN", "starting_structure": "a calculated one from the Alexandria database"}, "values": {"sites": {"Zr": {"Vzz_1e21_V_per_m2": -1.63, "asymmetry": 0.39, "isotope": "91Zr", "quadrupole_coupling_size_MHz": 6.92, "highest_NQR_line_MHz": 2.02}, "Ti": {"Vzz_1e21_V_per_m2": 2.01, "asymmetry": 0.06, "Vzz_axis": "along a", "isotope": "49Ti", "quadrupole_coupling_size_MHz": 12.0, "highest_NQR_line_MHz": 2.58}, "Pd1": {"Vzz_1e21_V_per_m2": 5.09, "asymmetry": 0.95, "isotope": "105Pd", "quadrupole_coupling_size_MHz": 81.2, "highest_NQR_line_MHz": 21.7}, "Pd2": {"Vzz_1e21_V_per_m2": 4.88, "asymmetry": 0.19, "isotope": "105Pd", "quadrupole_coupling_size_MHz": 77.9, "highest_NQR_line_MHz": 23.2}}}, "ground_state": {"method": "r²SCAN", "program": "our DFT code", "energy_above_hull_meV_per_atom": 92, "magnetic_order": "ferromagnetic", "kind_of_order_is_decided_in_this_method": false}, "notes_on_the_results": {"notes": ["The gradient at Pd1 and Pd2 is what is left of large parts that cancel. In our repeats of gradients over 0.3 × 10²¹ V/m² that passed our other checks, our DFT code's and VASP's sizes differed by over a quarter at 3 of 36 sites of Pd and 12 of 55 of Pt.", "At Zr, Pd1 and Pd2, a coarser mesh of k-points may change the gradient by up to a quarter, or by 0.04 × 10²¹ V/m² where it is small.", "Where the asymmetry is near 1, Vzz's sign and axis say little.", "The remaining notes are on the crystal's structure and ground state.", "The magnetic order is undecided, since the lowest states are too close to rank with confidence. DFT often gives a metal weak moments that the real one lacks, so this one's may not be real."]}, "run_times": {"this_property": ["Our DFT code, r²SCAN single point with electric field gradients, 2 runs (6 atoms, spin-polarised): 42 s (3,672 k-points) and 73 s (1,800 k-points) on 16 vCPUs."]}}